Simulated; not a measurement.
{"film": "amorphous ZrO₂", "guest": "Na", "charge": "+1", "method": "Plane-wave PAW DFT in our DFT code, at Γ, in fixed periodic cells with one added atom of the guest. Many starts were proposed by a learned potential, and r²SCAN found every structure here, with a cutoff of 330 eV, coarse grids and a held total spin. Energies are single points at those structures, with a free spin and the program's search for lower electronic states, in r²SCAN, r²SCAN+rVV10 and PBEsol at 570 eV, and in HSE06 and DD-PBE0 at 510 eV. (The cutoffs are smooth, and the program's warnings quote their upper ends, 10% higher.) Another method may prefer another site, spin or path than r²SCAN's. DD-PBE0 is PBE0 with 1/ε∞ of exact exchange, here 0.22. A full shell with a wide gap was tested for a magnetic state only in r²SCAN. There is no spin–orbit coupling, and no thermal or zero-point term. A cell's highest filled and lowest empty Kohn–Sham levels are given where they lie at the guest, shifted for its images, which can put them outside the gap.", "cells": "The film is modelled by 6 periodic cells, with no surface, which were chosen from 12 for a low energy and a wide gap. First the learned potential PET-MAD-S 1.6 quenched them from the melt at a median rate of about 70 K/ps, with springs to keep hot anions from pairing. r²SCAN, in an earlier build of our DFT code, then aged each by keeping whichever of over 100 local disturbances lowered it, and r²SCAN+rVV10 relaxed it to zero stress. This record uses 3 of them.", "check_against_measurements": "This film and charge haven't been checked. In the method's main check, which it missed, singly charged ions' barriers in SiO₂ and As₂Se₃ were about a quarter too low. Six looser comparisons were from 56% too low to 31% too high, and four disputed or doubtful measurements were missed by factors of 2 to 9.", "known_errors": "Cells' barriers scatter by a median 21% of their mean. A missed chain leaves a barrier too high, and a missed site too low. Searched twice as hard from another seed, 11 barriers under 2.8 eV moved by a mean of 7% (37% at worst). Higher ones are usually too high: 11 moved by a mean of 12% (39% at worst), mostly downwards. The RPA, at r²SCAN's structures, differed from 113 full shells' barriers by a mean of 4%, and VASP's r²SCAN from 14 barriers by 1%. In cells four times as large, 9 barriers at charge +1 moved by a mean of 1.4%, and 3 other saddles weren't found again. Real films have rarer and deeper traps, and other defects, than a few small cells do.", "film_alone": {"atoms_in_a_cell": {"O": 72, "Zr": 36}, "density_g_per_cm3": 5.51, "r²SCAN_permittivity_at_Γ_as_a_median_of_three_cells": {"static": 21.48, "optical": 4.61}, "gap_at_Γ_eV": {"r²SCAN": 4.1, "r²SCAN+rVV10": 4.09, "PBEsol": 3.59, "HSE06": 5.17, "DD-PBE0": 5.66}}, "definitions": "A cell's barrier is the highest top on the lowest chain of hops found that takes the guest from its lowest site to a site at least 10 Å away, and counts from the lowest site. The search, in r²SCAN, pulled the guest from the low sites in many directions, ran elastic bands between some of them, converged the saddles that mattered, and relaxed to both sides of each. The other methods were run only at the first site and r²SCAN's one or two highest tops, so they can miss their own highest. It's that atom's own barrier, with no field and no other defect. The charge is the whole cell's, and the barrier has no correction for its images. The film's strain energy is that of its atoms as they stand, with the guest taken away, over the untouched film. Its lasting change compares the last site with the first, each emptied and relaxed. Two of the film's atoms count as bonded up to 0.33 Å over their covalent radii's sum, unless both are Si, Ge, B or P and they share two or more N, O or C neighbours. A bond is listed as broken or made only if their distance also changes by over 0.5 Å, and a metal's contacts with metals, Si or Ge aren't listed.", "this_charge's_mean_energy_over_the_stablest_at_mid-gap_eV": {"r²SCAN": 0.0, "HSE06": 0.0}, "mean_barrier_eV": {"r²SCAN+rVV10": 3.09, "PBEsol": 2.88, "HSE06": 3.03, "DD-PBE0": 3.03}, "methods_spread_percent_of_r²SCAN's": 7, "methods_agree_on_the_cells'_order": false, "rates": {"about": "log₁₀ of the rate a second of such a move, from each method's mean barrier, with an assumed prefactor of 10¹³ a second, no field, and the film and the charge unchanged. An error of 0.2 eV is 1.5 powers of ten at 400 °C.", "100 °C": {"r²SCAN": -28.6, "r²SCAN+rVV10": -28.7, "PBEsol": -25.9, "HSE06": -27.9, "DD-PBE0": -27.9, "r²SCAN's_slowest_and_fastest_cells": [-32.1, -21.9]}, "400 °C": {"r²SCAN": -10.1, "r²SCAN+rVV10": -10.1, "PBEsol": -8.6, "HSE06": -9.7, "DD-PBE0": -9.7, "r²SCAN's_slowest_and_fastest_cells": [-12.0, -6.3]}}, "by_cell": {"cell 1": {"search": "4 paths that a learned potential proposed, 263 pulls and 21 bands met 49 sites and 15 converged saddles, in 7,823 force calls, of which the last 4,627 gained little or nothing.", "barrier_eV": {"r²SCAN+rVV10": 3.38, "PBEsol": 3.03, "HSE06": 3.12, "DD-PBE0": 3.13, "RPA on r²SCAN's orbitals, at Γ only, with a screening cutoff of 400 eV": 3.28}, "r²SCAN": {"lowest_site": {"film's_bonds_changed": "none", "neighbours_Å": "O 2.17, O 2.24, O 2.25, O 2.30, O 2.39, O 2.63", "guest's_Bader_charge_e": 0.86, "cell's_moment_μB": 0, "film's_strain_energy_eV": 0.47, "atoms_within_3.6_Å_of_the_guest_xyz": "O -0.84 1.76 -0.95; O 1.47 -1.45 0.89; O -1.47 -1.70 -0.08; O -1.54 0.58 1.61; O -0.20 -0.34 -2.36; O 2.07 1.03 1.25; O 2.28 1.36 -1.32; Zr 3.00 -0.42 -0.04; Zr -1.98 2.47 0.62; Zr 0.07 -3.22 0.24; Zr -2.19 0.45 -2.34; Zr -2.38 -1.35 1.82; Zr 0.83 2.99 -1.25; O 0.74 -2.87 -1.72; Zr 1.97 -0.42 2.81; O 2.72 -1.08 -1.93; O -3.26 1.16 -0.63; Zr 1.68 0.39 -3.12"}, "highest_top": {"distance_from_the_lowest_site_Å": 9.3, "film's_bonds_changed_since_then": {"broken": {"Zr–O": 4}, "made": {"Zr–O": 2}}, "neighbours_Å": "O 2.00, O 2.15, O 2.18, O 2.44, O 2.46, O 2.63, Zr 2.65", "guest's_Bader_charge_e": 0.85, "cell's_moment_μB": 0, "film's_strain_energy_eV": 2.73, "atoms_within_3.6_Å_of_the_guest_xyz": "O 0.72 -0.07 1.87; O -0.76 -1.01 -1.75; O 1.17 1.36 -1.23; O -0.25 -2.38 0.52; O -2.20 -0.39 1.03; O -1.49 2.04 -0.73; Zr -0.41 0.98 -2.42; Zr -2.07 -1.98 -0.45; Zr 2.45 -1.08 1.52; Zr -1.14 -0.24 2.90; O 1.81 -2.14 -2.09; Zr -3.00 1.72 0.60"}, "hops": [{"top_eV": 3.15, "neighbours_at_the_top_Å": "O 1.97, O 1.97, O 2.21, O 2.21, Zr 2.67, O 2.79, O 2.85", "next_site_eV": 0.78, "neighbours_there_Å": "O 2.23, O 2.23, O 2.25, O 2.29, O 2.32, O 2.70, Zr 2.84, O 2.85", "guest_moves_Å": 5.2, "film's_largest_move_Å": 0.2}, {"top_eV": 2.17, "neighbours_at_the_top_Å": "O 2.11, O 2.20, O 2.28, O 2.35, O 2.43, O 2.76", "next_site_eV": 1.09, "neighbours_there_Å": "O 2.26, O 2.31, O 2.32, O 2.42, O 2.49, O 2.54", "guest_moves_Å": 4.0, "film's_largest_move_Å": 2.9}, {"neighbours_at_the_top_Å": "O 2.00, O 2.15, O 2.18, O 2.44, O 2.46, O 2.63, Zr 2.65", "next_site_eV": 1.49, "neighbours_there_Å": "O 2.15, O 2.16, O 2.18, O 2.21, O 2.45, O 2.82", "guest_moves_Å": 3.0, "film's_largest_move_Å": 2.9}], "film's_bonds_changed_at_the_end": "none", "lasting_change_in_the_film_eV": 0.0}}, "cell 2": {"search": "7 paths that a learned potential proposed, 299 pulls and 23 bands met 50 sites and 22 converged saddles, in 7,826 force calls, of which the last 4,629 gained little or nothing.", "r²SCAN": {"lowest_site": {"film's_bonds_changed": {"made": {"Zr–O": 1}}, "neighbours_Å": "O 2.30, O 2.31, O 2.35, O 2.36, O 2.49, O 2.52", "guest's_Bader_charge_e": 0.88, "cell's_moment_μB": 0, "film's_strain_energy_eV": 0.48, "atoms_within_3.6_Å_of_the_guest_xyz": "O -1.00 1.89 0.83; O -1.68 -1.33 -0.87; O 0.48 -0.71 2.19; O 2.31 -0.48 -0.03; O 0.60 -0.59 -2.35; O 1.09 1.94 -1.19; Zr 2.43 -0.38 2.04; Zr -1.50 -0.82 -2.76; Zr -0.24 3.29 -0.44; Zr 2.36 -1.63 -1.75; O 2.43 1.79 1.47; O 0.89 -3.04 -1.35; Zr 3.15 1.48 -0.67; Zr -2.52 1.49 2.05; O -3.38 -0.24 1.18"}, "highest_top": {"distance_from_the_lowest_site_Å": 3.1, "film's_bonds_changed_since_then": "none", "neighbours_Å": "O 2.08, O 2.11, O 2.11, O 2.21, Zr 2.66, O 2.86", "guest's_Bader_charge_e": 0.83, "cell's_moment_μB": 0, "film's_strain_energy_eV": 1.26, "atoms_within_3.6_Å_of_the_guest_xyz": "O 0.85 1.41 -1.27; O -0.66 -1.14 -1.64; O 1.43 0.22 1.54; O -1.71 0.38 1.35; Zr -2.14 -1.56 -0.23; Zr -0.11 -0.46 2.66; Zr 2.35 1.47 0.11; O -0.99 -2.14 1.62; O 0.41 2.76 0.91; Zr 0.01 0.45 -2.93; O -2.05 2.42 -0.36; O 0.56 -3.28 -0.40; O 1.56 -0.82 -2.90; Zr -0.35 3.28 -1.10; Zr -1.61 2.55 1.78; O 3.51 0.06 -0.70; O -0.32 1.47 3.27"}, "hops": [{"neighbours_at_the_top_Å": "O 2.08, O 2.11, O 2.11, O 2.21, Zr 2.66, O 2.86", "next_site_eV": 2.52, "neighbours_there_Å": "O 2.07, O 2.12, O 2.22, O 2.29, O 2.67, Zr 2.71, O 2.78", "guest_moves_Å": 6.7, "film's_largest_move_Å": 0.5, "lesser_sites_passed": 2}, {"top_eV": 3.14, "neighbours_at_the_top_Å": "O 2.11, O 2.16, O 2.16, O 2.37, O 2.72, Zr 2.74, O 2.83", "next_site_eV": 2.31, "neighbours_there_Å": "O 2.13, O 2.24, O 2.34, O 2.36, O 2.56, O 2.70, O 2.76, Zr 2.77", "guest_moves_Å": 3.6, "film's_largest_move_Å": 0.4, "lesser_sites_passed": 2}, {"top_eV": 2.57, "neighbours_at_the_top_Å": "O 2.08, O 2.33, O 2.33, O 2.35, O 2.58, Zr 2.63", "next_site_eV": 1.32, "neighbours_there_Å": "O 2.26, O 2.31, O 2.34, O 2.46, O 2.48, O 2.57, O 2.59, Zr 2.91", "guest_moves_Å": 3.0, "film's_largest_move_Å": 0.4}], "film's_bonds_changed_at_the_end": "none", "lasting_change_in_the_film_eV": 0.0}}, "cell 3": {"search": "4 paths that a learned potential proposed, 340 pulls and 21 bands met 58 sites and 28 converged saddles, in 8,534 force calls, of which the last 3,556 gained little or nothing.", "barrier_eV": {"r²SCAN": 2.58, "r²SCAN+rVV10": 2.59, "PBEsol": 2.52, "HSE06": 2.61, "DD-PBE0": 2.61}, "r²SCAN": {"lowest_site": {"film's_bonds_changed": "none", "neighbours_Å": "O 2.23, O 2.24, O 2.31, O 2.43, O 2.86, O 2.89", "guest's_Bader_charge_e": 0.87, "cell's_moment_μB": 0, "film's_strain_energy_eV": 0.47, "atoms_within_3.6_Å_of_the_guest_xyz": "O -0.47 -2.17 0.14; O -0.72 0.98 1.88; O -0.65 -0.52 -2.15; O 2.19 0.73 0.77; O -1.84 2.17 -0.27; O 2.33 -1.51 -0.81; O 0.86 2.81 -0.34; Zr -2.03 -1.85 -1.40; Zr 0.95 2.21 1.94; Zr 2.56 1.74 -1.10; Zr 1.21 -3.19 -0.44; Zr -0.75 3.02 -1.76; O -3.39 -0.20 -1.11"}, "highest_top": {"distance_from_the_lowest_site_Å": 8.9, "film's_bonds_changed_since_then": {"broken": {"Zr–O": 2}, "made": {"Zr–O": 1}}, "neighbours_Å": "O 2.01, O 2.16, O 2.29, O 2.31, O 2.37, O 2.52, Zr 2.61", "guest's_Bader_charge_e": 0.84, "cell's_moment_μB": 0, "film's_strain_energy_eV": 1.86, "atoms_within_3.6_Å_of_the_guest_xyz": "O -1.01 -1.67 -0.49; O 1.11 1.60 0.94; O -1.13 -0.18 1.99; O 0.33 0.67 -2.18; O -1.60 1.71 -0.37; O 1.46 -1.46 1.45; Zr 0.55 2.37 -0.95; Zr 0.64 -2.75 0.03; Zr 0.91 0.38 2.67; Zr -3.09 0.01 -0.36; O -2.47 -0.46 -2.21; O 2.42 -2.32 -0.95"}, "hops": [{"top_eV": 2.57, "neighbours_at_the_top_Å": "O 2.08, O 2.12, O 2.22, O 2.39, Zr 2.65, O 2.77, O 2.79", "next_site_eV": 0.81, "neighbours_there_Å": "O 2.30, O 2.32, O 2.32, O 2.40, O 2.41, O 2.60, O 2.70", "guest_moves_Å": 4.5, "film's_largest_move_Å": 0.3}, {"top_eV": 2.41, "neighbours_at_the_top_Å": "O 2.24, O 2.26, O 2.40, O 2.50, O 2.60, O 2.61", "next_site_eV": 0.44, "neighbours_there_Å": "O 2.23, O 2.32, O 2.35, O 2.38, O 2.60, O 2.71, O 2.88", "guest_moves_Å": 3.7, "film's_largest_move_Å": 1.8, "lesser_sites_passed": 3}, {"top_eV": 2.43, "neighbours_at_the_top_Å": "O 2.25, O 2.31, O 2.35, O 2.46, O 2.48, O 2.51, O 2.91", "next_site_eV": 0.93, "neighbours_there_Å": "O 2.24, O 2.26, O 2.28, O 2.30, O 2.38, O 2.59, Zr 2.77", "guest_moves_Å": 1.9, "film's_largest_move_Å": 1.8, "lesser_sites_passed": 3}, {"top_eV": 2.58, "neighbours_at_the_top_Å": "O 2.01, O 2.16, O 2.29, O 2.31, O 2.37, O 2.52, Zr 2.61", "next_site_eV": 0.62, "neighbours_there_Å": "O 2.09, O 2.10, O 2.35, O 2.37, O 2.41, O 2.47, Zr 2.81", "guest_moves_Å": 3.8, "film's_largest_move_Å": 2.5, "lesser_sites_passed": 1}], "film's_bonds_changed_at_the_end": {"broken": {"Zr–O": 5}, "made": {"Zr–O": 4}}, "lasting_change_in_the_film_eV": 0.54}}}, "doubts": ["Some of these results are doubtful; see the notes after them."], "notes_on_the_results": {"doubts": ["In cell 1 the guest leaves the film damaged, so a lower way probably exists, which may be a collective one.", "In cell 3 the guest leaves the film damaged, so a lower way probably exists, which may be a collective one."]}, "run_times": ["further relaxations at one charge, in r²SCAN at the searches' cutoff, in our DFT code, 3 runs (109 atoms): 844 to 920 s each on 8 vCPUs (AMD EPYC).", "a stretch of the search for hops, in r²SCAN at the searches' cutoff, in our DFT code, 11 runs (109 atoms): 3 to 7,594 s each on 8 vCPUs (AMD EPYC).", "searches for saddles and their ends with a learned potential, and not DFT, 6 runs (109 atoms): 424 to 629 s each on one shared H100.", "saddles from proposed paths, in r²SCAN at the searches' cutoff, in our DFT code, 3 runs (109 atoms): 1,066 to 1,724 s each on 8 vCPUs (AMD EPYC, Intel Xeon).", "single points in r²SCAN, with the search for lower states, in our DFT code, 9 runs (108 to 109 atoms): 74 to 672 s each on 8 vCPUs (AMD EPYC).", "single points in r²SCAN, then r²SCAN+rVV10, then PBEsol, with the search for lower states, in our DFT code, 9 runs (109 atoms): 125 to 217 s each on 8 vCPUs (AMD EPYC, Intel Xeon).", "single points in HSE06, then DD-PBE0, with the search for lower states, in our DFT code, 9 runs (109 atoms): 13 to 15 s each on one H200.", "relaxations of the film with the guest taken out, in r²SCAN at the searches' cutoff, in our DFT code, 3 runs (108 atoms): 325 to 543 s each on 4 vCPUs (AMD EPYC, Intel Xeon).", "single point with r²SCAN, then the RPA, in our DFT code, 3 runs (109 atoms): 35 s each on one H200.", "bands that could complete a lower chain, in r²SCAN at the searches' cutoff, in our DFT code (109 atoms): 16 s on one H100."]}